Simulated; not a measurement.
{"material": "amorphous Hf₀.₈Y₀.₂O₁.₁₆N₀.₅ on monolayer WSe₂", "family": "amorphous insulators on monolayer channels", "design": {"channel": "WSe2", "host": "Hf", "guest": "Y", "share": 0.2, "nitrogen": 0.3}, "what": "one periodic stack of amorphous Hf₀.₈Y₀.₂O₁.₁₆N₀.₅ and monolayer WSe₂, with two interfaces", "formula": "Hf36W12Y9H8N23O55Se24", "method": "A stack is periodic, with one perfect trigonal prismatic sheet of 12 formula units between the two faces of a film of the insulator. The film was melted and quenched alone by the learned potential PET-MAD, with every mass set to 25 u, and four hydrogens on each face, which extra anions balance (two H₂O in an oxide). Restraints kept it within 21 Å, the anions apart, and each hydrogen on an anion near its face. That potential, with D3's dispersion, laid the sheet on the film and set the stack's height. Then r²SCAN+rVV10 relaxed its atoms for up to about eight steps at Γ, and r²SCAN at one other k-point lined up the sheet and the film's middle by the potentials at their atoms. The insulator's edges are medians over 6 cells of the glass alone, which PET-MAD quenched and r²SCAN relaxed. They are from PBE0 with 1/ε∞ of exact exchange, in one snapshot of PET-MAD's zero-point and 300 K vibrations. The sheet is cut from the 2H crystal, as r²SCAN+rVV10 relaxes that. Its edges are the free sheet's in HSE06, each moved as spin–orbit coupling moves r²SCAN's. The code is our DFT code, but for the crystal, the spin–orbit shifts and the glass's ε∞, which are VASP's.", "check_against_measurements": {"summary": "This method failed its check, against 20 barriers for holes by photoemission on MoS₂ and WS₂ of one or more layers. A change of insulator was 1.31 eV off (root mean square), where 0.5 was allowed and predicting no change gives 1.28. The values were 1.0 eV off, and the worst, one each of TiO₂ and ZnO, 2.5 eV. Three changes of channel on silica were 0.95 eV off, against 0.57. Six conduction edges by internal photoemission were from 0.4 eV too low to 1.4 eV too high. These figures are from before hydrogen was tethered to the anions in the melt. The channel's gap, which the barrier for electrons subtracts, is unchecked, as are the density, the permittivity and the bonds.", "properties": {}}, "caveats": ["The barriers rest on the dipoles of the film's faces, which the potential and the assumed amount of hydrogen set, and the standard errors leave that out. The potential feels no long-range field, and nothing keeps a film unpolarised. So a stack's barriers are for the film's middle, between faces whose own can differ by 2 eV. An insulator that is grown on a sheet may meet it quite differently, and its screening of the sheet's gap isn't included.", "A stack has a gap if r²SCAN gives it over 0.3 eV at its one k-point. The others are averaged in, and the mean is unsound if they are the majority.", "By our own rule, a cell is partly crystallised if its cations' strongest Bragg peak is over half a perfect crystal's. Glassy ones have 0.15 to 0.4 of it, and some lie between.", "The hybrid's gaps of these glasses can miss those of real films by about 2 eV either way. Silica's is 9.9 eV against a measured 8.9 (Afanas'ev and Stesmans, 2000).", "The quick quench leaves defects in some films, such as molecules of water, or silicon with under four anions."], "this_stack": {"electron_barrier_ev": 1.351, "hole_barrier_ev": 1.16, "r2scan_gap_at_one_k_point_ev": 2.023}, "mean_of_all_stacks": {"electron_barrier_ev": 1.687, "hole_barrier_ev": 0.821, "percent_with_a_gap": 100.0}, "partly_crystallised": false, "strongest_bragg_peak_of_the_cations": 0.349, "closest_pair_across_without_hydrogen": {"atoms": "Se–O", "angstrom": 3.08}, "hydrogens_on_no_anion": 0, "oxygens_with_two_or_more_hydrogens": 0, "quench_ps": 14.1, "structure_from_learned_potential": {"lattice_angstrom": [[11.424, 0.0, 0.0], [-5.712, 9.894, 0.0], [0.0, 0.0, 24.226]], "sites_fractional": [["W", 0.1518, 0.6518, 0.0689], ["Se", 0.8178, 0.3181, 0.0014], ["Se", 0.8175, 0.3183, 0.1386], ["W", 0.3205, 0.9853, 0.0683], ["Se", 0.9846, 0.6503, 0.0001], ["Se", 0.9842, 0.6515, 0.1369], ["W", 0.1527, 0.1523, 0.0691], ["Se", 0.8187, 0.8188, 0.0001], ["Se", 0.82, 0.8194, 0.1366], ["W", 0.3194, 0.4854, 0.0696], ["Se", 0.9862, 0.1529, 0.0005], ["Se", 0.9846, 0.1516, 0.1373], ["W", 0.4863, 0.8195, 0.0687], ["Se", 0.1523, 0.4846, 0.0009], ["Se", 0.1516, 0.4855, 0.1374], ["W", 0.4856, 0.3187, 0.0693], ["Se", 0.1527, 0.9857, 0.0001], ["Se", 0.1537, 0.9835, 0.1364], ["W", 0.6521, 0.6521, 0.0689], ["Se", 0.3192, 0.319, 0.0007], ["Se", 0.3186, 0.3182, 0.1382], ["W", 0.8183, 0.9859, 0.0686], ["Se", 0.4854, 0.6514, 0.0006], ["Se", 0.4862, 0.6534, 0.1378], ["W", 0.6508, 0.1516, 0.0692], ["Se", 0.3186, 0.8174, 0.9999], ["Se", 0.3197, 0.8188, 0.137], ["W", 0.8173, 0.4851, 0.0693], ["Se", 0.486, 0.1528, 0.9998], ["Se", 0.4851, 0.1515, 0.1381], ["W", 0.9854, 0.8178, 0.0683], ["Se", 0.6516, 0.4852, 0.0004], ["Se", 0.6518, 0.4862, 0.1381], ["W", 0.9849, 0.3183, 0.0695], ["Se", 0.6526, 0.9862, 0.9999], ["Se", 0.6518, 0.9863, 0.1372], ["Hf", 0.036, 0.3297, 0.3548], ["O", 0.3875, 0.8331, 0.5093], ["N", 0.0327, 0.1613, 0.7047], ["O", 0.8429, 0.0016, 0.774], ["Hf", 0.6827, 0.3357, 0.7816], ["N", 0.2053, 0.4894, 0.7927], ["Hf", 0.4752, 0.01, 0.8365], ["N", 0.2217, 0.2091, 0.4514], ["O", 0.0828, 0.7577, 0.3468], ["Hf", 0.5093, 0.0315, 0.7043], ["O", 0.0486, 0.0328, 0.2431], ["Hf", 0.0111, 0.1414, 0.6175], ["O", 0.3711, 0.5702, 0.5631], ["O", 0.4401, 0.2399, 0.3735], ["O", 0.1267, 0.1281, 0.5571], ["Y", 0.3623, 0.4297, 0.481], ["N", 0.7658, 0.7429, 0.7302], ["O", 0.2399, 0.5702, 0.6819], ["Y", 0.3568, 0.5445, 0.349], ["O", 0.1596, 0.3465, 0.6284], ["Hf", 0.2258, 0.1467, 0.3722], ["Hf", 0.4869, 0.2459, 0.5926], ["O", 0.6251, 0.9746, 0.8565], ["O", 0.1144, 0.6875, 0.7708], ["O", 0.6728, 0.8849, 0.4653], ["O", 0.7025, 0.4263, 0.3138], ["N", 0.5655, 0.0654, 0.2917], ["Y", 0.1331, 0.4787, 0.5722], ["Y", 0.3325, 0.9037, 0.5831], ["Hf", 0.628, 0.3954, 0.3868], ["Hf", 0.6864, 0.5188, 0.5306], ["Hf", 0.0288, 0.4791, 0.804], ["O", 0.4858, 0.6805, 0.6919], ["O", 0.6273, 0.2198, 0.8526], ["O", 0.889, 0.0861, 0.542], ["N", 0.4462, 0.8743, 0.7731], ["O", 0.1377, 0.7558, 0.2447], ["O", 0.9217, 0.1842, 0.2994], ["O", 0.205, 0.3126, 0.3465], ["O", 0.549, 0.391, 0.7659], ["O", 0.2819, 0.0362, 0.3118], ["O", 0.2435, 0.5362, 0.2682], ["O", 0.9948, 0.9488, 0.4751], ["Hf", 0.6694, 0.8171, 0.6566], ["O", 0.1786, 0.6886, 0.5843], ["Y", 0.1147, 0.6626, 0.675], ["O", 0.3844, 0.0985, 0.5402], ["O", 0.8423, 0.4907, 0.8164], ["Hf", 0.1524, 0.375, 0.7175], ["O", 0.6381, 0.6586, 0.5038], ["Hf", 0.2068, 0.0467, 0.5013], ["O", 0.0774, 0.7241, 0.4563], ["O", 0.1432, 0.881, 0.5502], ["O", 0.543, 0.0527, 0.6151], ["Hf", 0.041, 0.1812, 0.481], ["O", 0.15, 0.3679, 0.5044], ["N", 0.7381, 0.4561, 0.4626], ["O", 0.4862, 0.383, 0.5374], ["N", 0.6919, 0.2075, 0.7271], ["Hf", 0.0279, 0.6779, 0.5339], ["Hf", 0.5621, 0.8844, 0.3075], ["O", 0.4938, 0.9477, 0.401], ["O", 0.2346, 0.9864, 0.4239], ["O", 0.7345, 0.9665, 0.3586], ["O", 0.6911, 0.3659, 0.5914], ["O", 0.707, 0.1603, 0.5015], ["Hf", 0.4587, 0.0747, 0.3534], ["Hf", 0.2212, 0.9175, 0.7583], ["N", 0.4148, 0.6441, 0.4425], ["Hf", 0.6386, 0.8789, 0.7924], ["N", 0.6145, 0.5941, 0.639], ["Hf", 0.4014, 0.4943, 0.6372], ["O", 0.3687, 0.2996, 0.6336], ["Hf", 0.8281, 0.3419, 0.4654], ["O", 0.2871, 0.9132, 0.8648], ["O", 0.2977, 0.8845, 0.6816], ["N", 0.8605, 0.6744, 0.5674], ["O", 0.9709, 0.4943, 0.6257], ["O", 0.0452, 0.8945, 0.7915], ["O", 0.1639, 0.5343, 0.3793], ["O", 0.1919, 0.0551, 0.7144], ["N", 0.0337, 0.9873, 0.3535], ["O", 0.5203, 0.497, 0.405], ["Hf", 0.1017, 0.8898, 0.2825], ["Y", 0.907, 0.6831, 0.7762], ["Hf", 0.6982, 0.0589, 0.4215], ["O", 0.7944, 0.5036, 0.7033], ["Hf", 0.6306, 0.7096, 0.4136], ["Hf", 0.8172, 0.6648, 0.6528], ["Y", 0.7548, 0.275, 0.2946], ["N", 0.703, 0.9002, 0.2524], ["O", 0.5606, 0.7081, 0.3383], ["N", 0.4106, 0.0911, 0.7723], ["Hf", 0.1408, 0.6337, 0.302], ["N", 0.9608, 0.3676, 0.8755], ["Hf", 0.9701, 0.9571, 0.7233], ["N", 0.8449, 0.1909, 0.6344], ["Hf", 0.3552, 0.659, 0.7588], ["Hf", 0.709, 0.0722, 0.5741], ["N", 0.6832, 0.2303, 0.3906], ["Hf", 0.8461, 0.1516, 0.7227], ["Hf", 0.5671, 0.5756, 0.7424], ["O", 0.3441, 0.754, 0.328], ["O", 0.0064, 0.7779, 0.6934], ["O", 0.6533, 0.9576, 0.7054], ["O", 0.9733, 0.4406, 0.307], ["Hf", 0.4952, 0.7436, 0.5164], ["N", 0.9607, 0.3646, 0.7343], ["Hf", 0.8047, 0.3529, 0.6569], ["O", 0.9771, 0.4765, 0.5139], ["O", 0.8902, 0.8008, 0.2739], ["N", 0.9234, 0.228, 0.4253], ["N", 0.8828, 0.9183, 0.6404], ["Hf", 0.8822, 0.9907, 0.2978], ["N", 0.3584, 0.4191, 0.72], ["N", 0.5237, 0.6744, 0.8], ["N", 0.6358, 0.8674, 0.5804], ["Y", 0.2889, 0.7542, 0.424], ["Y", 0.8283, 0.8595, 0.5371], ["O", 0.8091, 0.7237, 0.4042], ["O", 0.4844, 0.1917, 0.6729], ["Hf", 0.3677, 0.2372, 0.7183], ["Hf", 0.0091, 0.8347, 0.4079], ["H", 0.1143, 0.1241, 0.2337], ["H", 0.2063, 0.4698, 0.2392], ["H", 0.8249, 0.7112, 0.2861], ["H", 0.6901, 0.828, 0.2248], ["H", 0.9061, 0.3844, 0.9041], ["H", 0.2487, 0.8545, 0.8963], ["H", 0.7065, 0.229, 0.8717], ["H", 0.0109, 0.3273, 0.8951]]}, "structure_after_r2scan": {"lattice_angstrom": [[11.424, 0.0, 0.0], [-5.712, 9.894, 0.0], [0.0, 0.0, 24.226]], "sites_fractional": [["W", 0.1058, 0.5913, 0.064], ["Se", 0.7725, 0.2577, 0.9959], ["Se", 0.772, 0.2577, 0.1331], ["W", 0.2726, 0.9239, 0.0637], ["Se", 0.9394, 0.5912, 0.9947], ["Se", 0.9396, 0.5916, 0.1333], ["W", 0.1049, 0.0911, 0.0638], ["Se", 0.7727, 0.7583, 0.9948], ["Se", 0.7721, 0.7578, 0.1324], ["W", 0.2732, 0.4252, 0.0638], ["Se", 0.9389, 0.0916, 0.9946], ["Se", 0.9382, 0.0907, 0.133], ["W", 0.4396, 0.7579, 0.0631], ["Se", 0.1062, 0.4245, 0.9952], ["Se", 0.1062, 0.4247, 0.133], ["W", 0.4395, 0.2573, 0.0636], ["Se", 0.1055, 0.9243, 0.9949], ["Se", 0.106, 0.9244, 0.1323], ["W", 0.6056, 0.5909, 0.0634], ["Se", 0.2724, 0.2579, 0.9949], ["Se", 0.2729, 0.2579, 0.1325], ["W", 0.772, 0.9253, 0.0638], ["Se", 0.4392, 0.5907, 0.9943], ["Se", 0.4401, 0.5922, 0.1326], ["W", 0.6045, 0.0901, 0.064], ["Se", 0.2722, 0.7573, 0.9944], ["Se", 0.2739, 0.7578, 0.1325], ["W", 0.7728, 0.4255, 0.064], ["Se", 0.4387, 0.09, 0.9945], ["Se", 0.4381, 0.0903, 0.1331], ["W", 0.9392, 0.7574, 0.0639], ["Se", 0.6062, 0.4242, 0.9946], ["Se", 0.6056, 0.4245, 0.1327], ["W", 0.9396, 0.2576, 0.0642], ["Se", 0.6059, 0.925, 0.9946], ["Se", 0.6044, 0.9241, 0.1327], ["Hf", 0.0571, 0.3581, 0.357], ["O", 0.3919, 0.8461, 0.5122], ["N", 0.0433, 0.1743, 0.706], ["O", 0.8558, 0.018, 0.7788], ["Hf", 0.6602, 0.3112, 0.7959], ["N", 0.2115, 0.4981, 0.791], ["Hf", 0.4697, 0.9965, 0.8418], ["N", 0.2371, 0.2309, 0.4535], ["O", 0.1026, 0.7838, 0.3458], ["Hf", 0.5195, 0.0448, 0.7104], ["O", 0.0782, 0.0658, 0.2435], ["Hf", 0.0172, 0.1548, 0.6196], ["O", 0.3915, 0.5928, 0.5641], ["O", 0.4582, 0.2662, 0.3774], ["O", 0.1317, 0.1413, 0.5572], ["Y", 0.3814, 0.4519, 0.4817], ["N", 0.7792, 0.7608, 0.7341], ["O", 0.2468, 0.5893, 0.6824], ["Y", 0.3766, 0.573, 0.349], ["O", 0.1664, 0.3575, 0.6264], ["Hf", 0.245, 0.172, 0.374], ["Hf", 0.5019, 0.2539, 0.599], ["O", 0.6248, 0.9674, 0.8614], ["O", 0.11, 0.689, 0.7732], ["O", 0.6904, 0.9062, 0.4662], ["O", 0.7209, 0.4544, 0.3173], ["N", 0.5874, 0.0943, 0.2941], ["Y", 0.157, 0.5053, 0.5734], ["Y", 0.3394, 0.9188, 0.5871], ["Hf", 0.6447, 0.4226, 0.3903], ["Hf", 0.697, 0.5403, 0.5403], ["Hf", 0.0317, 0.4802, 0.802], ["O", 0.5, 0.692, 0.6878], ["O", 0.6177, 0.1989, 0.8683], ["O", 0.8992, 0.1074, 0.5428], ["N", 0.4576, 0.8785, 0.7755], ["O", 0.1559, 0.7824, 0.2436], ["O", 0.9449, 0.2136, 0.301], ["O", 0.2254, 0.3405, 0.3496], ["O", 0.5698, 0.4075, 0.7644], ["O", 0.3043, 0.0638, 0.3133], ["O", 0.26, 0.5588, 0.2674], ["O", 0.0079, 0.9658, 0.4746], ["Hf", 0.6775, 0.8402, 0.6574], ["O", 0.1794, 0.7071, 0.589], ["Y", 0.1048, 0.662, 0.6779], ["O", 0.396, 0.1187, 0.5429], ["O", 0.8336, 0.4799, 0.8146], ["Hf", 0.1672, 0.3906, 0.7134], ["O", 0.6506, 0.6774, 0.5063], ["Hf", 0.2205, 0.0667, 0.5026], ["O", 0.093, 0.7463, 0.4549], ["O", 0.1569, 0.9001, 0.5502], ["O", 0.5521, 0.0754, 0.6169], ["Hf", 0.0577, 0.2071, 0.4836], ["O", 0.1706, 0.3933, 0.5047], ["N", 0.7371, 0.4693, 0.4708], ["O", 0.4902, 0.4129, 0.5538], ["N", 0.7072, 0.2261, 0.7346], ["Hf", 0.0415, 0.6982, 0.5323], ["Hf", 0.5838, 0.9139, 0.3087], ["O", 0.5148, 0.9744, 0.4021], ["O", 0.2505, 0.0094, 0.4248], ["O", 0.7581, 0.9961, 0.3591], ["O", 0.7035, 0.3821, 0.5968], ["O", 0.7217, 0.1831, 0.5027], ["Hf", 0.4813, 0.1045, 0.356], ["Hf", 0.2205, 0.9224, 0.7632], ["N", 0.4312, 0.6686, 0.4429], ["Hf", 0.6493, 0.8846, 0.7955], ["N", 0.6417, 0.6099, 0.6378], ["Hf", 0.433, 0.4988, 0.6288], ["O", 0.3707, 0.2944, 0.6389], ["Hf", 0.8389, 0.3657, 0.4679], ["O", 0.2667, 0.9015, 0.8527], ["O", 0.3118, 0.9043, 0.6871], ["N", 0.8794, 0.7005, 0.5673], ["O", 0.9873, 0.4854, 0.6243], ["O", 0.0431, 0.8943, 0.7984], ["O", 0.1837, 0.5637, 0.3794], ["O", 0.2073, 0.0814, 0.7329], ["N", 0.0525, 0.0113, 0.3536], ["O", 0.5339, 0.5213, 0.4057], ["Hf", 0.1244, 0.9182, 0.2825], ["Y", 0.9062, 0.682, 0.7782], ["Hf", 0.7201, 0.084, 0.4232], ["O", 0.8615, 0.5606, 0.6956], ["Hf", 0.6479, 0.7322, 0.4149], ["Hf", 0.8511, 0.7163, 0.6522], ["Y", 0.7759, 0.3053, 0.2988], ["N", 0.7238, 0.9298, 0.2523], ["O", 0.5816, 0.7368, 0.3396], ["N", 0.4387, 0.1066, 0.7801], ["Hf", 0.1605, 0.6608, 0.3016], ["N", 0.9411, 0.328, 0.8619], ["Hf", 0.9834, 0.9737, 0.7313], ["N", 0.8487, 0.1952, 0.6392], ["Hf", 0.3655, 0.6669, 0.7559], ["Hf", 0.7193, 0.0946, 0.576], ["N", 0.7027, 0.2594, 0.3928], ["Hf", 0.8591, 0.168, 0.7271], ["Hf", 0.5824, 0.5904, 0.7398], ["O", 0.3654, 0.7799, 0.3271], ["O", 0.0389, 0.8203, 0.699], ["O", 0.6664, 0.9737, 0.7103], ["O", 0.9946, 0.4686, 0.3077], ["Hf", 0.5086, 0.765, 0.5172], ["N", 0.9764, 0.3826, 0.7292], ["Hf", 0.8232, 0.3744, 0.6632], ["O", 0.9975, 0.5009, 0.5128], ["O", 0.9131, 0.8325, 0.2711], ["N", 0.9399, 0.2529, 0.4265], ["N", 0.8923, 0.9278, 0.6417], ["Hf", 0.9056, 0.0208, 0.298], ["N", 0.376, 0.4398, 0.7162], ["N", 0.5314, 0.6804, 0.7981], ["N", 0.6469, 0.8905, 0.5817], ["Y", 0.3051, 0.7788, 0.4241], ["Y", 0.8423, 0.8827, 0.5356], ["O", 0.8237, 0.7385, 0.4049], ["O", 0.4978, 0.2046, 0.6794], ["Hf", 0.3834, 0.2577, 0.7226], ["Hf", 0.0241, 0.8562, 0.4077], ["H", 0.1461, 0.1574, 0.2353], ["H", 0.2104, 0.4803, 0.2444], ["H", 0.8475, 0.7425, 0.283], ["H", 0.7128, 0.8488, 0.2306], ["H", 0.8911, 0.3417, 0.8936], ["H", 0.1936, 0.8522, 0.8781], ["H", 0.696, 0.1984, 0.8838], ["H", 0.9843, 0.2756, 0.8769]]}, "definitions": "The barrier for holes is the channel's valence edge less the insulator's, and that for electrons is the insulator's conduction edge less the channel's. By our own rule, the glass's valence edge passes over one filled level for every 20 anions, which in oxides usually puts it 0.2 to 0.7 eV under the highest, and with nitrogen can put it further. Its conduction edge passes over up to as many empty levels that are spread over fewer than ten atoms.", "run_times": ["r²SCAN and HSE06 on the channel in our DFT code, 2 runs (3 to 12 atoms): 24 to 45 s each on 16 vCPUs (AMD EPYC, Intel Xeon).", "melt, quench and vibrations of the glass with PET-MAD, 6 runs (106 atoms): 1,800 to 2,693 s each on 4 vCPUs (AMD EPYC).", "r²SCAN relaxation of the glass in our DFT code, 6 runs (106 atoms): 135 to 585 s each on 16 vCPUs (AMD EPYC).", "levels of the glass in our DFT code, once with HSE06 and twice with dielectric-dependent PBE0, 6 runs (106 atoms): 565 to 1,145 s each on 16 vCPUs (AMD EPYC).", "melt and quench of the film with PET-MAD, 16 runs (131 atoms): 1,920 to 2,799 s each on 4 vCPUs (AMD EPYC).", "relaxation of the sheet on the film with PET-MAD and D3, 16 runs (167 atoms): 515 to 703 s each on 4 vCPUs (AMD EPYC).", "r²SCAN+rVV10 relaxation of the stack in our DFT code, 16 runs (167 atoms): 125 to 230 s each on 16 vCPUs (AMD EPYC)."]}